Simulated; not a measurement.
{"formula": "CaY2In2", "space_group": "P4/mbm", "property": "electric field gradients and quadrupole couplings", "method": {"name": "r²SCAN", "program": "dft", "known_error": "These runs use the DFT code's usual PAW data, as the ground state did."}, "notes": ["The gradients are for atoms at rest. Vzz is the tensor's principal value of largest size. A coupling is the size of eQVzz/h, for the isotope's tabulated quadrupole moment Q (Stone, IAEA, INDC(NDS)-0833, 2021).", "Spin–orbit coupling is left out, which can move the gradients at and beside In. In our tests it moved some heavy elements' by next to nothing, and Bi's in Bi₂Se₃ by over half.", "The gradients are those of the magnetic state, whose order, uneven filling of the orbitals or slight distortion can give a site a gradient or an asymmetry that the structure's symmetry forbids. Where it makes a site's atoms differ, the largest is given. An NQR line leaves out the hyperfine field of that order, which would split it.", "The remaining notes are on the crystal's structure and ground state.", "r²SCAN can give a metal moments that are too large, or that the real one lacks, and can choose the wrong order."], "caution": "Some of these results are doubtful; see the notes after them.", "structure": {"cell": {"a": 8.481, "c": 4.09}, "sites": [["Ca", "2a", 0, 0, 0], ["Y", "4h", 0.1727, 0.6727, 0.5], ["In", "4g", 0.3749, 0.8749, 0]], "relaxed_in": "r²SCAN", "starting_structure": "a calculated one from the Alexandria database"}, "values": {"sites": {"Ca": {"Vzz_1e21_V_per_m2": 2.75, "asymmetry": 0.0, "isotope": "43Ca", "quadrupole_coupling_size_MHz": 2.72, "highest_NQR_line_MHz": 0.582}, "Y": {"Vzz_1e21_V_per_m2": 5.56, "asymmetry": 0.26}, "In": {"Vzz_1e21_V_per_m2": -9.06, "asymmetry": 0.59, "Vzz_axis": "at right angles to c", "isotope": "115In", "quadrupole_coupling_size_MHz": 169, "highest_NQR_line_MHz": 27.4}}}, "ground_state": {"method": "r²SCAN", "program": "dft", "energy_above_hull_meV_per_atom": 40, "magnetic_order": "ferromagnetic", "kind_of_order_is_decided_in_this_method": false}, "notes_on_the_results": {"notes": ["By Löwdin's projections in the DFT code, In's p orbital along the axis of Vzz holds 1.03 electrons, and the two across it 0.82 each on average. These counts move charge from anions to cations, so they compare only between sites with like neighbours, and to about 0.03 electron. In our tests such counts followed large changes of a gradient, but not always those of about 10%.", "At Ca and Y, a coarser mesh of k-points may change the gradient by up to a quarter, or by 0.04 × 10²¹ V/m² where it is small."]}, "run_times": {"this_property": ["r²SCAN single point with electric field gradients (10 atoms, 1,300 k-points, spin-polarised): 72 s on 16 vCPUs (Intel Xeon).", "r²SCAN single point with electric field gradients on a coarser k-mesh as a check (10 atoms, 648 k-points, spin-polarised): 2.0 min on 4 vCPUs (Intel Xeon).", "r²SCAN single point, 2 runs (10 atoms, 288 k-points, spin-polarised): 32 to 60 s each on 16 vCPUs (AMD EPYC).", "Together these used 52 vCPU-minutes."]}}